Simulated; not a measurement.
{"formula": "Ti6CN5", "space_group": "C2/m", "property": "relaxed structure and formation energy", "method": {"name": "r²SCAN", "program": "dft", "known_error": "On compounds other than oxides and halides in our tests, it missed measured formation enthalpies by 0.06 eV per atom and volumes by 1.6% on average. Its competing phases and elements may have used any of our builds. Put on one zero, their energies agreed within 0.13 meV per atom in nine of ten, but about one magnetic run in fifty ended in another state."}, "notes": ["A learned potential took the relaxation's first steps, and DFT finished it. No distortion of lower symmetry was looked for, except any that an order of spins or orbitals brings, so the crystal may be unstable against one.", "The hull is built from a list of measured and predicted phases of these elements, in the same method. Most of those were relaxed by a learned potential and then loosely by DFT, which in a few left the potential's cell as it was.", "In our tests the cohesive energies of 22 transition metals missed by 0.4 eV per atom on average, and a compound carries its elements' errors in proportion.", "The states at the Fermi level are averaged over about 0.1 eV.", "A label such as Ti1 counts that element's sites, in the structure's order.", "The formation energy is relative to ω-Ti (lower in r²SCAN than its usual form), graphite and N₂ molecules.", "Our list of phases has no other structure of this formula, so none was compared."], "values": {"formation_energy_eV_per_atom": -1.806, "energy_above_hull_meV_per_atom": 0, "cohesive_energy_eV_per_atom": 6.78, "band_gap_eV": 0.0, "states_at_fermi_level_per_eV_per_atom": 0.34, "unenhanced_sommerfeld_coefficient_mJ_per_K2_per_mol_of_atoms": 0.81, "density_g_per_cm3": 5.33, "volume_Å3_per_atom": 9.59, "magnetic_order": "none", "dimensions_of_bonding": 3, "is_polar": false, "nearest_neighbours_Å": {"Ti–C": 2.08, "Ti–N": 2.11}, "neighbours": {"Ti1": "1 C at 2.08 Å, 5 N (2 at 2.12, 2 at 2.13 and 1 at 2.18 Å) and 12 Ti at 2.94 to 3.04 Å [TiCN₅ octahedron]", "Ti2": "1 C at 2.10 Å, 5 N at 2.11 to 2.15 Å and 12 Ti at 2.94 to 3.04 Å [TiCN₅ octahedron]", "C": "6 Ti (2 at 2.08 and 4 at 2.10 Å)", "N1": "6 Ti (4 at 2.12 and 2 at 2.18 Å)", "N2": "6 Ti (2 at 2.12, 2 at 2.13 and 2 at 2.14 Å)", "N3": "6 Ti (2 at 2.11, 2 at 2.13 and 2 at 2.15 Å)"}, "lowest_mixture_of_other_formulas": [{"formula": "TiN", "space_group": "Fm-3m", "share_of_atoms": 0.5, "formation_energy_eV_per_atom": -1.943, "structure_is_from": "the Materials Project"}, {"formula": "Ti3CN2", "space_group": "Immm", "share_of_atoms": 0.5, "formation_energy_eV_per_atom": -1.657, "structure_is_from": "Alexandria"}], "energy_above_that_mixture_meV_per_atom": -6}, "structure": {"cell": {"a": 5.203, "b": 9.013, "c": 5.206, "beta": 109.52}, "sites": [["Ti", "4i", 0.2461, 0, 0.7578], ["Ti", "8j", 0.2459, 0.1641, 0.2498], ["C", "2a", 0, 0, 0], ["N", "2d", 0, 0.5, 0.5], ["N", "4g", 0, 0.3331, 0], ["N", "4h", 0, 0.1661, 0.5]], "relaxed_in": "r²SCAN", "before_relaxation": {"source": "a calculated one from the Alexandria database", "space_group": "C2/m", "cell": {"a": 5.224, "b": 9.044, "c": 5.229, "beta": 109.45}, "sites": [["Ti", "4i", 0.2475, 0, 0.7563], ["Ti", "8j", 0.2466, 0.1648, 0.2493], ["C", "2a", 0, 0, 0], ["N", "2d", 0, 0.5, 0.5], ["N", "4g", 0, 0.3331, 0], ["N", "4h", 0, 0.166, 0.5]]}}, "notes_on_the_results": {"notes": ["Through its 1 C and 5 N, each Ti shares edges with 12 Ti, and corners with 6 Ti (Ti–C/N–Ti 178 to 180°).", "The relaxed crystal is itself among the listed phases, one from Alexandria.", "No lower state came from starting with parallel spins."]}, "run_times": {"relaxation_and_ground_state": ["The learned potential PET-MAD, first guess at the structure, which DFT may not use (12 atoms): 11 s on 4 vCPUs (Intel Xeon).", "r²SCAN single point, 5 runs (12 atoms): from 9 s (288 k-points, light settings) to 27 s (84 k-points, spin-polarised) on 4 vCPUs, summing to 77 s.", "r²SCAN relaxation (12 atoms, 288 k-points, 6 steps): 6 s on 16 vCPUs (AMD EPYC).", "r²SCAN relaxation (12 atoms, 900 k-points, 5 steps): 66 s on 4 vCPUs (Intel Xeon Platinum 8259CL).", "r²SCAN single point with band energies (12 atoms, 448 k-points, bands at 583 k-points): 3 s on one H100 GPU.", "Together these used 12 vCPU-minutes and 3 s of an H100."]}}